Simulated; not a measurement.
{"formula": "Ni", "space_group": "Fm-3m", "property": "lattice thermal conductivity", "of": {"temperature_K": 300}, "method": {"name": "the phonons' Boltzmann equation with three-phonon, four-phonon and isotope scattering but none by electrons or spins, and wave-like tunnelling between branches, on forces from r²SCAN", "program": "The DFT code, phono3py 4.13 and FourPhonon 1.3, with our own scripts for the force constants", "known_error": "In our test on six metals, against the lattice's part in published calculations that have the electrons' scattering, three came within 15% and three were about 2 to 4 times too high, and four carbides and nitrides that we checked for their high values were 4 to 9 times too high."}, "notes": ["The conductivity is a mean over directions, for the perfect lattice as it is at 0 K, whether or not that survives to this temperature.", "The force constants were fitted to the forces in 64 randomly displaced supercells.", "In r²SCAN the crystal has no gap, or one of under 0.1 eV. Heat that electrons carry, which is most of a good metal's, is left out, and so is their scattering of phonons. In our test, InAs, InSb and black phosphorus, whose calculated gaps are under 0.1 eV, came within 13% of their measured conductivities. Cu, TiC and θ-TaN came within 15% of the lattice's part in published calculations that have that scattering, but W was 4 times as high. Al was about 2 to 3.5 times as high as published even without it. TiN, HfN, TaC and NbC, which were checked for their high values, were 4 to 9 times as high as published lattice parts.", "The strongest bonds set the cubic forces' share, which says little of a loosely held atom.", "The carriers' medians are weighted by the heat that each mode carries, and that of the free path needn't be the product of the other two. These medians follow whichever modes still carry the heat, so more scattering can raise them.", "Branches are counted from the lowest at each wavevector.", "The phonons' mesh has 29,791 wavevectors, and a listed mode's share of the heat is that of all its equivalent wavevectors together. The modes nearest Γ also stand for the longer waves that the mesh misses, so their shares, and those of the lowest frequencies, depend on the mesh. The four-phonon rates are sampled at random, so the lifetime and share of a mode that is scattered mostly that way can be far off.", "The grains' walls are taken to scatter every phonon.", "The heat capacity and the diffusivity too are the vibrations' alone.", "The supercells' electrons are smeared by 0.2 eV, which weakens any anomaly that comes from the Fermi surface.", "Wavevectors q are in the reciprocal axes of the conventional cell.", "The remaining notes are on the crystal's structure and ground state.", "r²SCAN can give a metal moments that are too large, or that the real one lacks, and can choose the wrong order."], "caution": "The crystal's structure or ground state is in some doubt; see the notes after the results.", "structure": {"cell": {"a": 3.478}, "sites": [["Ni", "4a", 0, 0, 0]], "relaxed_in": "r²SCAN", "starting_structure": "a calculated one from the Open Quantum Materials Database"}, "values": {"conductivity_W_per_m_K": 41, "isotopically_pure_conductivity_W_per_m_K": 52, "conductivity_in_100_nm_grains_W_per_m_K": 32, "lattice_thermal_diffusivity_mm2_per_s": 11, "isochoric_heat_capacity_MJ_per_m3_K": 3.6, "heat_carriers": {"median_free_path_nm": 21, "median_speed_km_per_s": 2.6, "median_lifetime_ps": 6.2, "percent_of_heat_capacity_that_carries_half_the_heat": 16}, "frequency_below_which_heat_is_carried_cm-1": {"50%": 173, "90%": 234}, "percent_of_heat_by_frequency_cm-1": {"0 to 50": 6, "50 to 100": 9, "100 to 150": 19, "150 to 200": 39, "200 to 250": 23, "250 to 300": 5}, "percent_of_heat_by_branch": {"1": 32, "2": 39, "3": 30}, "modes_that_carry_the_most_heat": [{"branch": 3, "at": "q = (2/31, 0, 0)", "equivalent_wavevectors": 6, "frequency_cm-1": 35, "speed_km_per_s": 5.6, "lifetime_ps": 190, "percent_of_heat": 2.0}, {"branch": 3, "at": "q = (1/31, 1/31, 1/31)", "equivalent_wavevectors": 8, "frequency_cm-1": 35, "speed_km_per_s": 6.5, "lifetime_ps": 47, "percent_of_heat": 0.9}, {"branch": 3, "at": "q = (3/31, 1/31, 1/31)", "equivalent_wavevectors": 24, "frequency_cm-1": 63, "speed_km_per_s": 6.2, "lifetime_ps": 20, "percent_of_heat": 0.7}, {"branch": 3, "at": "q = (7/31, 5/31, 3/31)", "equivalent_wavevectors": 48, "frequency_cm-1": 169, "speed_km_per_s": 5.1, "lifetime_ps": 11, "percent_of_heat": 0.5}, {"branch": 3, "at": "q = (2/31, 2/31, 0)", "equivalent_wavevectors": 12, "frequency_cm-1": 55, "speed_km_per_s": 6.2, "lifetime_ps": 27, "percent_of_heat": 0.5}, {"branch": 3, "at": "q = (5/31, 3/31, 1/31)", "equivalent_wavevectors": 48, "frequency_cm-1": 112, "speed_km_per_s": 5.8, "lifetime_ps": 6.7, "percent_of_heat": 0.5}, {"branch": 1, "at": "q = (3/31, 1/31, 1/31)", "equivalent_wavevectors": 24, "frequency_cm-1": 33, "speed_km_per_s": 3.7, "lifetime_ps": 32, "percent_of_heat": 0.4}, {"branch": 3, "at": "q = (6/31, 4/31, 2/31)", "equivalent_wavevectors": 48, "frequency_cm-1": 141, "speed_km_per_s": 5.5, "lifetime_ps": 5.8, "percent_of_heat": 0.4}], "heat_capacity_weighted_anharmonic_linewidth_percent_of_frequency": 0.57, "cubic_forces_at_classical_thermal_displacements_percent_of_harmonic": 15, "four_phonon_percent_of_heat_carrying_phonons_scattering": 17, "tunnelling_percent_of_conductivity": 0}, "measured": ["Measured: thermal conductivity 90.7 W/(m K) (300 K, bulk).", "Measured: thermal conductivity 91 W/(m K) (300 K, 99.8% pure).", "Measured: thermal conductivity 92 W/(m K) (fcc, 298 K)."], "ground_state": {"method": "r²SCAN", "program": "dft", "energy_above_hull_meV_per_atom": 0, "magnetic_order": "ferromagnetic"}, "notes_on_the_results": {"notes": ["The forces are those of the ferromagnetic state that was calculated, at 0 K. Its spins then have less symmetry than the crystal, so the fit averages the force constants over their domains, and misses the harmonic forces by 1.0%. Heat that the spins carry is left out, and so is their scattering of phonons. That scattering would lower the lattice's part, above all where the spins are disordered.", "The conductivity would be 38% higher without four-phonon scattering, and 24% lower in the relaxation-time approximation. The rise without four-phonon scattering is more than those collisions' share suggests, partly since it rests on modes with little other scattering, which are sampled coarsely.", "A separate calculation of its harmonic spectrum, by frozen waves, found no imaginary mode at its own wavevectors.", "The remaining notes are on the crystal's structure and ground state.", "The crystal's relaxation began in space group Im-3m with 1 atom in the primitive cell, and didn't keep that symmetry.", "Only estimates put some other structures of this formula higher, so one may still be lower. They rest partly on a stored DFT result in the DFT code's r²SCAN, and partly on a structure that a learned potential relaxed, and DFT didn't."]}, "run_times": {"this_property": ["Drawing of randomly displaced supercells: 1 s on 4 vCPUs (Intel Xeon).", "r²SCAN single point, 68 runs (spin-polarised): from 16 s (16 atoms, 100 k-points) to 3.5 min (32 atoms, 60 k-points) on 16 vCPUs, summing to 71 min.", "phono3py and FourPhonon, phonon Boltzmann transport with three-phonon scattering and randomly sampled four-phonon processes, after a fit of force constants to given forces (1 atom, 29,791 three-phonon q-points): 4.9 min on 16 vCPUs (Intel Xeon).", "Together these used 20 vCPU-hours."]}}